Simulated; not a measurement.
{"formula": "K2CdPb", "space_group": "Cmcm", "property": "surface energy and band edges", "of": {"face": "(1 1 0)", "termination": "K, with Pb at 1.37 Å beneath it as cut"}, "method": {"name": "r²SCAN on a slab, with HSE06 for the band edges that are marked so", "program": "dft", "known_error": "In our tests on ten faces, ionisation energies were on average 0.4 eV off in HSE06 and 0.8 in r²SCAN, and up to 1.1 and 1.7 too low (MgO), and seven faces' affinities 0.3 and 0.4 eV off on average, and up to 0.9 and 1.2; the surface energy is untested."}, "notes": ["The slab is bare and stoichiometric. A learned potential (PET-OMat) chose its cut and starting positions, from which r²SCAN relaxed it, with its middle held. A reconstruction may have been missed.", "The remaining notes are on the crystal's structure and ground state.", "A measured crystal that otherwise matches it is reported with a distortion to a lower symmetry, which the calculated one lacks.", "The crystal's relaxation began in space group Ama2 with 8 atoms in the primitive cell, and ended within 0.03 Å of the higher symmetry of space group Cmcm.", "The ground state's two gaps alone don't show whether spin–orbit coupling has inverted the bands.", "Without spin–orbit coupling, the gap in r²SCAN of a compound of Pb, Bi or Po can be far wider than the real one, as it is in PbTe and Bi₂Te₃."], "caution": "Some of these results are doubtful; see the notes after them.", "values": {"surface_energy_J_per_m2": 0.28, "ionisation_energy_eV": 2.17, "electron_affinity_eV": 2.05, "ionisation_energy_hse06_eV": 2.26, "electron_affinity_hse06_eV": 2.05, "gap_at_face_eV": 0.12, "tensile_surface_stress_averaged_over_directions_N_per_m": 0.1, "outer_atoms_move_out_from_slab_middle_A": {"K": -0.32}}, "structure": {"cell": {"a": 11.027, "b": 8.646, "c": 6.504}, "sites": [["K", "8g", 0.1736, 0.354, 0.25], ["Cd", "4a", 0, 0, 0], ["Pb", "4c", 0, 0.7285, 0.25]], "relaxed_in": "r²SCAN", "starting_structure": "a measured one from the Crystallography Open Database", "slab": {"atoms": 24, "thickness_A": 20.4, "surface_cell": {"a": 6.5, "b": 7.01, "gamma": 90.0}}}, "ground_state": {"method": "r²SCAN", "program": "dft", "energy_above_hull_meV_per_atom": 0, "magnetic_order": "none"}, "notes_on_the_results": {"notes": ["The cut breaks 13.2 K–Pb (3.76 to 3.84 Å) bonds per nm², besides 13.2 K–K (3.83 to 4.64 Å) and 8.8 K–Cd (3.96 Å) contacts, for the two new faces together.", "The values leave out spin–orbit coupling, which takes the crystal's gap from 0.12 to 0.24 eV, and can move both band edges. If it inverts the bands, the real face may have states that cross the gap."]}, "run_times": {"this_property": ["The learned potential PET-OMat, first guess at the structure, which DFT may not use (8 atoms): 8 s on 4 vCPUs (AMD EPYC).", "The learned potential PET-OMat, screening and relaxations of candidate slabs, 3 runs (at most 128 atoms): from 37 s (1 face) to 3.1 min (14 faces) on 16 vCPUs (AMD EPYC), summing to 4.4 min.", "r²SCAN relaxation in a fixed cell, 10 runs (cell with vacuum): from 11 s (24 atoms, 12 k-points, 4 steps) to 2.8 min (48 atoms, 18 k-points, 4 steps) on 16 vCPUs, summing to 9.9 min.", "r²SCAN single point, 12 runs: from 20 s (16 atoms, 64 k-points, cell with vacuum) to 3.8 min (48 atoms, 32 k-points, cell with vacuum) on 16 vCPUs, summing to 12 min.", "r²SCAN single point, 7 runs: from 21 s (8 atoms, 96 k-points) to 64 s (16 atoms, 20 k-points, cell with vacuum) on 4 vCPUs (Intel Xeon), summing to 3.9 min.", "r²SCAN single point with band energies, 2 runs (20 k-points, bands at 16 k-points, cell with vacuum): 49 s (24 atoms) and 94 s (32 atoms) on 16 vCPUs (Intel Xeon).", "r²SCAN single point with band energies, 2 runs (8 atoms, bands at 1 k-point): 18 s (60 k-points) and 18 s (64 k-points) on 4 vCPUs (Intel Xeon).", "HSE06 single point with band energies (8 atoms, 60 k-points, bands at 3 k-points): 22 s on 16 vCPUs (AMD EPYC).", "HSE06 single point with band energies (8 atoms, 60 k-points, bands at 5 k-points): 35 s on 16 vCPUs (AMD EPYC).", "HSE06 single point, 4 runs (cell with vacuum): from 26 s (16 atoms, 9 k-points) to 2.0 min (32 atoms, 6 k-points) on 16 vCPUs, summing to 4.7 min.", "Together these used 9.4 vCPU-hours.", "These runs were for 4 cuts of its faces together."]}}